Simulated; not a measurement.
{"formula": "Zn2MoO4(TeO3)", "space_group": "P2_1", "property": "the gap and the moments in a hybrid functional", "method": {"name": "a hybrid functional, starting from the crystal as relaxed in r²SCAN", "program": "dft", "settings": {"hybrid": "r2SCAN0"}, "run_in": "r²SCAN0", "as_run": ["The DFT code calculated the crystal as relaxed in r²SCAN, with no atom moved, in r²SCAN0, which has 25% exact exchange at every range, with the rest of exchange and correlation from r²SCAN."], "in_general": "Bands and any moments are made self-consistent in the hybrid from the ground state's magnetic order, with atoms held and without spin–orbit coupling. The less a crystal screens, the more exact exchange it needs. In our tests against 125 nonmagnetic solids' measured gaps, HSE06 was mostly nearer where PBE0 gave under 5 eV, which averaged 0.5 too wide. PBE0 was nearer above. Beyond 6.5 eV both fell short. The DFT code gives the levels and the moments, and our own scripts find the band edges among them."}, "notes": ["The DFT code calculated the crystal as relaxed in r²SCAN, with no atom moved, in r²SCAN0, which has 25% exact exchange at every range, with the rest of exchange and correlation from r²SCAN."], "structure": {"cell": {"a": 5.163, "b": 8.43, "c": 7.267, "beta": 99.53}, "sites": [["Zn", "2a", 0.0233, 0, 0.2616], ["Zn", "2a", 0.4476, 0.176, 0.9859], ["Mo", "2a", 0.4227, 0.67, 0.4832], ["Te", "2a", 0.0141, 0.8886, 0.8574], ["O", "2a", 0.1882, 0.346, 0.954], ["O", "2a", 0.2057, 0.6972, 0.8689], ["O", "2a", 0.2212, 0.5204, 0.5522], ["O", "2a", 0.2454, 0.8484, 0.4473], ["O", "2a", 0.2522, 0.9891, 0.0487], ["O", "2a", 0.2872, 0.1935, 0.3453], ["O", "2a", 0.4966, 0.1096, 0.7337]], "relaxed_in": "r²SCAN", "starting_structure": "a measured one from the Crystallography Open Database"}, "values": {"band_gap_by_r²SCAN0_in_eV": 5.8}, "notes_on_the_results": {"notes": ["Band gap (r²SCAN0): 5.80 eV, direct, at Γ. r²SCAN's own gap is 3.82 eV, from a point near k = (0, 0.33, 0) to Γ, and its least direct gap is 3.84 eV. Here k is in the reciprocal axes of the conventional cell."]}, "run_times": {"this_calculation": ["r²SCAN0 single point with band energies (22 atoms, 20 k-points, bands at 7 k-points): 77 s on 16 vCPUs (AMD EPYC)."]}}